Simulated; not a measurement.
{"formula": "EuGeF6", "space_group": "Fm-3m", "property": "refractive index and optical absorption", "method": {"name": "r²SCAN by independent particles, moved to HSE06's gap, without excitons, local fields, phonons or spin–orbit coupling", "program": "dft", "known_error": "We have no test on magnets, and in our tests on 54 other crystals with direct gaps over 1.2 eV, it missed the refractive index measured below the gap by 3% on average."}, "notes": ["The onsets share the error of HSE06's gap. In our tests on three rock-salt chalcogenides of divalent europium, HSE06's gap was 1 to 1.5 eV narrower than the measured one, and we have no test on its other compounds.", "The remaining notes are on the crystal's structure and ground state.", "r²SCAN can make the volume of a compound of divalent Eu 5% too small.", "Going by its formulas, the lowest mixture of competing phases holds more trivalent Eu than the crystal does. r²SCAN binds that ion too weakly, and so puts the crystal too low against that mixture, by up to about 50 meV per atom.", "r²SCAN puts europium's filled 4f states too high, so the real gap may be much wider than r²SCAN's.", "r²SCAN can choose the wrong magnetic order, or give one to a crystal that really has none."], "caution": "Some of these results are doubtful; see the notes after them.", "values": {"refractive_index_at_long_wavelengths": 1.42, "electronic_permittivity": 2.02, "refractive_index_at_589_nm": 1.47, "abbe_number": null, "onset_of_direct_absorption_at_1_per_μm_eV": 2.45, "onset_above_band_gap_eV": 0.01, "onset_of_direct_absorption_at_10_per_μm_eV": 3.38, "direct_absorption_at_589_nm_per_μm": 0, "efficiency_of_an_ideal_solar_cell_0.5_μm_thick_by_direct_absorption_percent": 12.7}, "structure": {"cell": {"a": 8.434}, "sites": [["Eu", "4a", 0, 0, 0], ["Ge", "4b", 0.5, 0.5, 0.5], ["F", "24e", 0.2862, 0, 0]], "relaxed_in": "r²SCAN", "starting_structure": "a calculated one, made by putting other elements into a structure from the Materials Project or the Crystallography Open Database and relaxing it with the learned potential PET-OMat"}, "ground_state": {"method": "r²SCAN", "program": "dft", "energy_above_hull_meV_per_atom": 42, "magnetic_order": "ferromagnetic"}, "notes_on_the_results": {"notes": ["Every transition is moved up by 2.20 eV, which makes the least direct gap 2.45 eV, as in HSE06. That is also its band gap, to within 0.02 eV.", "The transition across r²SCAN's least direct gap, at Γ, is weak: its Kane energy 2|p|²/m is 0.08 eV, as a mean over polarisations. That is summed over the 3 transitions within about 0.03 eV of the lowest. No transition at that point up to 3.0 eV higher has a mean Kane energy of 1 eV.", "Up to 9 eV, the mean ε₂, smoothed by 0.1 eV, has peaks of 0.35 at 2.6 eV, 0.89 at 3.6 eV, 0.78 at 5.6 eV and 0.19 at 7.4 eV.", "The index rises by 0.0579 from 656 to 486 nm, for an Abbe number of 8.2, which doesn't count, since the crystal absorbs at or near those wavelengths.", "Sunlight (AM1.5G) offers 6.9 mA/cm² above the band gap of 2.44 eV, of which a film 500 nm thick on a mirror, with no reflection at its front, absorbs 6.5. With only the radiative loss of a perfect absorber with that gap, a film's efficiency would be 12.7%. That is as uncertain as the absorption near the edge.", "The shift exceeds the gap that it corrects, so the strength of the absorption near the edge is uncertain. Where that absorption is strong, the index is uncertain too, even at long wavelengths. In a magnet one shift for all transitions is crude, and those within an ion's own shell, which colour many such crystals, are missing. r²SCAN misplaces the f levels of Eu, so the transitions from or to them are unreliable.", "The remaining notes are on the crystal's structure and ground state.", "Another structure of this formula, one built by analogy with a form of BaGeF₆, in space group R-3m, lies 39 meV per atom below the crystal."]}, "run_times": {"this_property": ["HSE06 single point with band energies (8 atoms, 4×4×4 k-mesh, bands at 1 k-point, spin-polarised): 9 s on 16 vCPUs (AMD EPYC).", "r²SCAN single point with independent-particle optics (8 atoms, 8×8×8 k-mesh, 82 bands, k·p interpolation between the k-points, spin-polarised): 59 s on 4 vCPUs (Intel Xeon).", "r²SCAN single point with independent-particle optics (8 atoms, 8×8×8 k-mesh, 1 k-point for the optics, 23 empty bands, spin-polarised): 43 s on 4 vCPUs (Intel Xeon).", "Together these used 9.2 vCPU-minutes."]}}